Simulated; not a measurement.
{"material": "Pmmn TaNi₃(100) on Cmcm CaTi₂O₄(001)", "family": "joints between two conductors", "design": {"substrate": "CaTi2O4", "film": "TaNi3", "fit": 1}, "method": "One abrupt interface between two stoichiometric slabs in vacuum, at 0 K, with the film strained to the substrate. Indices are on the axes of each space group's standard setting. Each crystal was relaxed beforehand in r²SCAN+rVV10 in VASP. The learned potential PET-MAD ranked its faces and endings, and with D3 chose the arrangement, and but for magnetic metals and some other magnets set the film's thinning and inner displacements and each slab's far face, which DFT holds as they are. r²SCAN+rVV10 in our DFT code (PAW, 480 eV, dipole correction) relaxed up to 6 Å on each side of the interface, and the same atoms of each slab alone, for up to three pairs of endings. The values are those of the pair with the highest work of separation less the cost of its two cuts, which is the potential's less what the bare slabs gain in DFT.", "check_against_measurements": {"summary": "The works were compared with published values for 30 pairs. The 6 pairs of solid elements, whose values rest on estimated surface energies, were 0.27 J/m² off (root mean square), but the 24 of a metal on a carbide, nitride or boride, mostly measured as liquid drops and then raised by 28% (the median by which the solid metals' calculated surface energies exceed their liquids' measured surface tensions), were 1.3 J/m² too high on average, and their differences hardly beat predicting none (1.15 against 1.26 J/m²). The work functions of 41 faces, nearly all of elements, were 0.31 eV off, and 0.11 eV too low on average. Works between other compounds, and the distance, are unchecked. About a fifth of the library was added after this comparison: most of its magnets, ordered alloys and semimetals, every crystal of over 24 atoms, and those with Pr, Nd or a noble gas.", "properties": {"work of separation": {"bar": "missed, with an error in a change of 1.18 J/m², against a bar of 0.45 and 1.44 for predicting no change", "least_change_taken_as_resolved": "1.45 J/m²"}, "contact potential": {"bar": "missed, with an error in a change of 0.41 eV, against a bar of 0.30 and 0.82 for predicting no change", "least_change_taken_as_resolved": "0.45 eV"}}}, "warnings": ["Nothing tests how far the two crystals would react in time, or whether this interface could be grown. Other faces, endings or oxygen contents can give very different values."], "substrate": {"formula": "CaTi2O4", "space_group": "Cmcm", "lattice_lengths_A": [3.07, 9.7, 10.027], "face": "(001)", "cells_in_the_ending": 1, "outer_planes_before_relaxing": "O, Ti at 0.4 Å, O at 1.1 Å, Ti at 1.7 Å", "on_the_relaxed_bare_face": "each element's outermost atom lies at a depth of 0.0 Å for O, 0.6 Å for Ti and 3.6 Å for Ca", "bare_work_function_eV": 2.86}, "film": {"formula": "TaNi3", "space_group": "Pmmn", "lattice_lengths_A": [4.198, 5.043, 4.493], "face": "(100)", "cells_in_the_ending": 1, "outer_planes_before_relaxing": "TaNi₃, TaNi₃ at 2.1 Å", "on_the_relaxed_bare_face": "each element's outermost atom lies at a depth of 0.0 Å for Ni and 0.1 Å for Ta", "note": "The lattice lengths are the unstrained crystal's, and the bare levels the strained film's.", "bare_work_function_eV": 5.05}, "fit": "2 cells of TaNi₃(100) on 3 of CaTi₂O₄(001), with [011] along [310], in 44.7 Å² and 111 atoms; the film is strained by +2.5% and −3.8% in the plane and +0.3% along its normal", "values": {"work_of_separation_J_per_m2": 2.9, "shortest_distance_across_A": 1.97, "contact_potential_eV": 2.19}, "standard_errors": {}, "definitions": {"work_of_separation_J_per_m2": "The energy to part the interface into two relaxed slabs, with the film still strained.", "shortest_distance_across_A": "The shortest distance between an atom of the substrate and one of the film.", "contact_potential_eV": "The film's work function less the substrate's, on the bare faces that join."}, "search": ["the learned potential PET-MAD, with D3's dispersion, relaxed 32 placings of 2 pairs of endings, and has a work of separation of 2.82 J/m² for this one", "CaTi₂O₄ ends, before relaxing and in one cell of its face, in O, Ti at 0.4 Å, O at 1.1 Å, Ti at 1.7 Å", "TaNi₃ ends, before relaxing and in one cell of its face, in TaNi₃, TaNi₃ at 2.1 Å"], "other_endings": ["in the same DFT with CaTi₂O₄ ending in CaO, O at 1.4 Å, Ti at 1.9 Å, O at 2.5 Å, which ranks 0.56 J/m² behind: contact potential +2.37 eV and work of separation 2.32 J/m², with a bare work function of 2.68 eV for CaTi₂O₄ and Ta–O nearest across (its joined cell's furthest atom, of O, moved 0.27 Å)"], "bonding": "shortest distance across 1.97 Å (Ni–O, the film's atom first); contacts within 1.17 times their covalent radii and 0.7 Å of both atoms' shortest: Ni–O 2.2 per nm² at 1.97 Å, Ta–O 4.5 per nm² at 2.04–2.05 Å, Ni–Ti 13.4 per nm² at 2.42–3.21 Å", "structure": {"cell_A": [[4.605, 4.85, 0.0], [-4.605, 4.85, 0.0], [0.0, 0.0, 40.32]], "symbols": "Ca O O Ti O Ti O Ca O O Ti O Ti O Ca O O Ti O Ti O Ca O O Ti O Ti O Ca O O Ti O Ti O Ca O O Ti O Ti O Ca O O Ti O Ti O Ca O O Ti O Ti O Ca O O Ti O Ti O Ta Ni Ni Ni Ta Ni Ni Ni Ta Ni Ni Ni Ta Ni Ni Ni Ta Ni Ni Ni Ta Ni Ni Ni Ta Ni Ni Ni Ta Ni Ni Ni Ta Ni Ni Ni Ta Ni Ni Ni Ta Ni Ni Ni Ta Ni Ni Ni", "substrate_atoms": 63, "positions_from_the_learned_potential_A": [[1.54, 5.9, 7.27], [-3.07, 4.35, 7.24], [0.0, 7.09, 8.51], [-3.07, 3.65, 8.95], [-1.53, 4.85, 9.65], [0.0, 6.06, 10.29], [1.54, 7.44, 10.69], [-0.0, 8.53, 12.12], [0.0, 5.44, 12.12], [1.54, 7.44, 13.55], [0.0, 6.05, 13.98], [-1.54, 4.85, 14.63], [-3.07, 3.65, 15.27], [0.0, 7.11, 15.7], [1.54, 6.02, 17.18], [-3.08, 4.28, 17.08], [-0.01, 7.17, 18.52], [-3.09, 3.67, 18.95], [-1.53, 4.9, 19.47], [-0.03, 6.06, 20.31], [1.39, 7.54, 20.62], [-1.53, 5.9, 7.27], [3.07, 4.35, 7.24], [1.54, 2.24, 8.51], [3.07, 3.65, 8.95], [-4.6, 4.85, 9.65], [-3.07, 6.06, 10.29], [-1.53, 7.44, 10.69], [1.54, 3.68, 12.12], [-3.07, 5.44, 12.12], [-1.54, 7.44, 13.55], [-3.07, 6.05, 13.98], [0.0, 0.0, 14.63], [3.07, 3.65, 15.27], [1.54, 2.26, 15.7], [-1.53, 6.04, 17.16], [3.07, 4.26, 17.09], [1.54, 2.31, 18.52], [3.07, 3.67, 19.02], [-0.03, 0.11, 19.47], [-3.04, 6.04, 20.32], [-1.54, 7.37, 20.59], [0.0, 1.05, 7.27], [0.0, 4.35, 7.24], [-1.53, 2.24, 8.51], [0.0, 3.65, 8.95], [1.54, 4.85, 9.65], [3.07, 6.06, 10.29], [0.0, 2.59, 10.69], [-1.54, 3.68, 12.12], [3.07, 5.44, 12.12], [0.0, 2.59, 13.55], [3.07, 6.05, 13.98], [1.54, 4.85, 14.63], [0.0, 3.65, 15.27], [-1.54, 2.26, 15.7], [-0.01, 1.17, 17.18], [0.0, 4.28, 17.08], [-1.53, 2.33, 18.61], [0.02, 3.65, 18.96], [1.55, 4.96, 19.46], [3.05, 6.13, 20.45], [0.15, 2.69, 20.65], [-2.36, 5.63, 33.02], [2.35, 3.21, 33.08], [-0.01, 9.24, 33.05], [-0.01, 6.88, 33.05], [0.89, 8.06, 31.01], [0.76, 5.63, 30.99], [3.15, 4.43, 30.99], [-1.46, 6.84, 30.99], [-2.36, 5.63, 28.89], [2.41, 3.21, 28.89], [-0.02, 9.28, 28.9], [-0.02, 6.84, 28.9], [0.9, 8.05, 26.79], [0.71, 5.64, 26.8], [3.17, 4.41, 26.8], [-1.44, 6.85, 26.78], [-2.35, 5.65, 24.69], [2.4, 3.2, 24.66], [-0.02, 9.27, 24.71], [-0.02, 6.85, 24.64], [0.96, 8.05, 22.55], [0.77, 5.6, 22.65], [3.12, 4.48, 22.63], [-1.46, 6.89, 22.48], [2.25, 5.63, 33.02], [-2.26, 3.21, 33.08], [-0.01, 4.39, 33.05], [-0.01, 2.03, 33.05], [0.89, 3.21, 31.01], [-3.85, 5.63, 30.99], [-1.46, 4.43, 30.99], [-1.46, 1.99, 30.99], [2.24, 5.63, 28.89], [-2.19, 3.21, 28.89], [-0.02, 4.43, 28.9], [-0.02, 1.99, 28.9], [0.91, 3.21, 26.8], [0.73, 0.78, 26.8], [-1.44, 4.41, 26.8], [-1.43, 2.01, 26.81], [2.25, 5.62, 24.76], [-2.23, 3.22, 24.71], [-0.02, 4.41, 24.71], [0.02, 2.01, 24.72], [0.78, 3.21, 22.56], [-3.85, 5.59, 22.64], [-1.47, 4.5, 22.64], [-1.44, 1.97, 22.78]], "relaxed_positions_A": [[1.54, 5.9, 7.27], [-3.07, 4.35, 7.24], [0.0, 7.09, 8.51], [-3.07, 3.65, 8.95], [-1.53, 4.85, 9.65], [0.0, 6.06, 10.29], [1.54, 7.44, 10.69], [0.0, 8.53, 12.12], [0.0, 5.44, 12.12], [1.54, 7.44, 13.55], [0.0, 6.05, 13.98], [-1.54, 4.85, 14.63], [-3.07, 3.65, 15.27], [0.0, 7.11, 15.7], [1.54, 6.03, 17.19], [-3.07, 4.29, 17.08], [-0.01, 7.18, 18.53], [-3.09, 3.68, 18.95], [-1.53, 4.92, 19.47], [-0.02, 6.06, 20.31], [1.39, 7.57, 20.62], [-1.53, 5.9, 7.27], [3.07, 4.35, 7.24], [1.54, 2.24, 8.51], [3.07, 3.65, 8.95], [-4.6, 4.85, 9.65], [-3.07, 6.06, 10.29], [-1.53, 7.44, 10.69], [1.54, 3.68, 12.12], [-3.07, 5.44, 12.12], [-1.54, 7.44, 13.55], [-3.07, 6.05, 13.98], [0.0, 0.0, 14.63], [3.07, 3.65, 15.27], [1.54, 2.26, 15.7], [-1.53, 6.05, 17.16], [3.07, 4.26, 17.1], [1.55, 2.32, 18.54], [3.07, 3.67, 19.02], [-0.03, 0.14, 19.47], [-3.03, 6.04, 20.34], [-1.53, 7.4, 20.62], [0.0, 1.05, 7.27], [0.0, 4.35, 7.24], [-1.53, 2.24, 8.51], [0.0, 3.65, 8.95], [1.54, 4.85, 9.65], [3.07, 6.06, 10.29], [0.0, 2.59, 10.69], [-1.54, 3.68, 12.12], [3.07, 5.44, 12.12], [0.0, 2.59, 13.55], [3.07, 6.05, 13.98], [1.54, 4.85, 14.63], [0.0, 3.65, 15.27], [-1.54, 2.26, 15.7], [-0.01, 1.19, 17.19], [0.01, 4.28, 17.09], [-1.53, 2.34, 18.6], [0.02, 3.67, 18.96], [1.56, 4.99, 19.45], [3.05, 6.17, 20.44], [0.18, 2.72, 20.65], [-2.38, 5.6, 33.06], [2.33, 3.18, 33.11], [-0.03, 9.21, 33.09], [-0.03, 6.85, 33.09], [0.87, 8.03, 31.05], [0.74, 5.6, 31.03], [3.13, 4.39, 31.03], [-1.47, 6.81, 31.03], [-2.38, 5.6, 28.93], [2.39, 3.18, 28.93], [-0.04, 9.24, 28.94], [-0.04, 6.81, 28.94], [0.89, 8.02, 26.83], [0.71, 5.6, 26.83], [3.16, 4.38, 26.83], [-1.45, 6.82, 26.81], [-2.36, 5.61, 24.73], [2.38, 3.16, 24.68], [-0.02, 9.22, 24.72], [-0.03, 6.82, 24.66], [0.99, 8.01, 22.56], [0.75, 5.56, 22.67], [3.1, 4.44, 22.68], [-1.48, 6.85, 22.51], [2.23, 5.6, 33.06], [-2.27, 3.18, 33.11], [-0.03, 4.36, 33.09], [-0.03, 2.0, 33.09], [0.87, 3.18, 31.05], [-3.86, 5.6, 31.03], [-1.47, 4.39, 31.03], [-1.47, 1.96, 31.03], [2.22, 5.6, 28.93], [-2.21, 3.18, 28.93], [-0.04, 4.39, 28.94], [-0.04, 1.96, 28.94], [0.91, 3.18, 26.83], [0.73, 0.75, 26.83], [-1.45, 4.38, 26.83], [-1.44, 1.97, 26.83], [2.23, 5.58, 24.78], [-2.24, 3.18, 24.74], [-0.02, 4.37, 24.73], [0.0, 1.97, 24.74], [0.75, 3.18, 22.56], [-3.87, 5.56, 22.66], [-1.48, 4.47, 22.67], [-1.44, 1.93, 22.78]], "largest_force_eV_per_A": 0.035}, "run_times": ["structure search with the learned potential PET-MAD and D3 (111 atoms): 183 s on 16 vCPUs (AMD EPYC).", "r²SCAN+rVV10 relaxation of a slab in our DFT code, 3 runs (63 to 111 atoms): 364 to 1,971 s each on 16 vCPUs (AMD EPYC).", "r²SCAN+rVV10 single point of a slab in our DFT code, 3 runs (63 to 111 atoms): 137 to 2,585 s each on 16 vCPUs (AMD EPYC, Intel Xeon).", "r²SCAN+rVV10 relaxation of a slab in our DFT code, 2 runs (48 to 111 atoms): 82 to 367 s each on 16 vCPUs (AMD EPYC).", "r²SCAN+rVV10 single point of a slab in our DFT code, 2 runs (48 to 111 atoms): 71 to 429 s each on 16 vCPUs (AMD EPYC, Intel Xeon)."]}